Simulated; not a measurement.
{"formula": "MgTe6O13", "space_group": "R-3", "property": "orbital make-up of the electronic states", "method": {"name": "r²SCAN, with Löwdin's projections of the states", "program": "our DFT code", "known_error": "In our tests on 61 crystals, our DFT code and VASP agreed within 0.05 eV on a centre and 1 point on a share nine times in ten, but another choice of orbitals often changes a share by 10 to 60% of itself, and typically moves a centre by 0.1 eV, or by 0.3 for an early metal's d and 0.7 for a metal's p."}, "notes": ["Our DFT code projects the states on free atoms' orbitals, made orthogonal by Löwdin's method, and our own script averages over energy, so counts and shares are approximate.", "A shell's centre is the mean energy of the middle 80% of its filled states, over all its element's atoms, and its marks are the means around their 10% and 90% points. Its count includes its share of the bonds, so a formally empty shell has one too.", "What a shell has below the lowest energy that is counted, as in the 2s bands of N, O and F, is left out, so its count can be short.", "Energies are from the valence-band top, and states are counted down to −12 eV, or −17 for Te 5s. A shell may have gaps between its marks, so its centre is a mean and needn't be a level. Weight in a distant band can pull a mark far out, and the centre too.", "The shares of the highest filled and the lowest empty state are means over any states that are degenerate with them. Those within 0.3 eV can differ, since a flatter band nearby can outweigh that state.", "The rest of the states lies in shells that aren't named, such as most elements' outer s, or in no orbital, as between the atoms. Most metals' empty p shells aren't projected on, so their neighbours' counts and shares take in part of that weight.", "These states are calculated without spin–orbit coupling, which would split Te 5p.", "The remaining notes are on the crystal's structure and ground state.", "The gap in r²SCAN is typically 20 to 30% too narrow, by our tests."], "structure": {"cell": {"a": 10.205, "c": 19.148}, "sites": [["Mg", "6c", 0, 0, 0.2434], ["Te", "18f", 0.0624, 0.2321, 0.9088], ["Te", "18f", 0.0832, 0.238, 0.4042], ["O", "6c", 0, 0, 0.412], ["O", "18f", 0.0021, 0.2524, 0.5528], ["O", "18f", 0.0516, 0.1921, 0.8136], ["O", "18f", 0.055, 0.183, 0.0693], ["O", "18f", 0.091, 0.8873, 0.307]], "relaxed_in": "r²SCAN", "starting_structure": "a measured one from the Crystallography Open Database"}, "values": {"filled_shells": {"Te 5s": {"electrons_per_atom": 1.4, "centre_eV": -8.16, "lower_mark_eV": -11.2, "upper_mark_eV": -0.7}, "Te 5p": {"electrons_per_atom": 1.9, "centre_eV": -4.38, "lower_mark_eV": -6.8, "upper_mark_eV": -1.0}, "O 2p": {"electrons_per_atom": 5.0, "centre_eV": -2.83, "lower_mark_eV": -6.6, "upper_mark_eV": -0.8}}, "shares_within_0.3_eV_of_the_valence_band_top_percent": {"O 2p": 65, "Te 5p": 16, "Te 5s": 15, "the rest": 4}, "shares_within_0.3_eV_of_the_conduction_band_bottom_percent": {"Te 5p": 66, "O 2p": 16, "Te 5s": 1, "the rest": 17}, "shares_of_the_highest_filled_state_percent": {"O 2p": 65, "Te 5s": 16, "Te 5p": 15, "the rest": 3}, "shares_of_the_lowest_empty_state_percent": {"Te 5p": 67, "O 2p": 16, "the rest": 17}}, "ground_state": {"method": "r²SCAN", "program": "our DFT code", "energy_above_hull_meV_per_atom": 1, "magnetic_order": "none"}, "run_times": {"this_property": ["Our DFT code, r²SCAN single point with density of states (40 atoms, 3×3×3 k-mesh, 7×7×7 k-mesh for the density of states): 58 s on 16 vCPUs (AMD EPYC)."]}}